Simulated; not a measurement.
{"formula": "SrAuScTe3", "space_group": "P2_1/m", "property": "Seebeck coefficient against doping and temperature", "of": {"carriers": "electrons"}, "method": {"name": "Boltzmann equation at a constant relaxation time, on r²SCAN's bands with spin–orbit coupling and without rVV10", "program": "The DFT code and BoltzTraP2 26.3.1", "known_error": "In our tests on 18 doped crystals with gaps under 1 eV in r²SCAN, it missed 76 measured coefficients by 24 μV/K in the median, and nine in ten by under 100. Our checks add no k-points between the lines that a note describes, so a value can occasionally be off by several times what they show, above all where many bands cross near an edge, as in a supercell."}, "notes": ["The undoped values hang on the gap, and the coefficient above all on the assumption that electrons and holes have the same relaxation time. At 300 K they hold only for a perfect crystal, since a real one's defects can outnumber so few carriers.", "Each mass is that of one parabolic band with as many electrons and the same conductivity or Seebeck coefficient. Those are of the electrons alone, and count the undoped crystal's own among them.", "The values without an axis are for grains of all orientations side by side. In so low a symmetry the axes are the conductivity's principal ones, which are found anew at each doping and temperature.", "While one sign of carrier conducts, the coefficient depends on how the relaxation time changes with energy, and not on its length. The second set of values has scattering in proportion to the density of states, which in doped crystals missed measurements by more, nearly always falling short, and sometimes had the wrong sign.", "The highest power factor is sought among the dopings of 10¹⁷ to 10²¹ per cm³ that give the coefficient the carriers' own sign, and leave the Fermi level within 0.5 eV of the gap.", "Doping only moves the Fermi level in the static crystal's bands, which is crude at 10²¹ per cm³. Phonon drag and polarons are left out, and whether the crystal can be so doped or so heated isn't calculated.", "The remaining notes are on the crystal's structure and ground state.", "Without spin–orbit coupling, a narrow gap in r²SCAN+rVV10 of a compound of Sb, Te, Hg or Tl can be too wide as well as too narrow.", "With spin–orbit coupling a gap in r²SCAN+rVV10 is usually too narrow, so it needn't be nearer the real one than the gap without."], "caution": "Some of these results are doubtful; see the notes after them.", "structure": {"cell": {"a": 8.304, "b": 4.259, "c": 10.095, "beta": 104.6}, "sites": [["Sr", "2e", 0.2146, 0.25, 0.2783], ["Au", "2e", 0.0831, 0.25, 0.591], ["Sc", "2e", 0.6816, 0.25, 0.1667], ["Te", "2e", 0.0863, 0.25, 0.8639], ["Te", "2e", 0.5697, 0.25, 0.8614], ["Te", "2e", 0.7131, 0.25, 0.4595]], "relaxed_in": "r²SCAN+rVV10", "starting_structure": "a calculated one from the Alexandria database"}, "values": {"net_doping_per_cm3": [1e+18, 1e+19, 1e+20, 1e+21], "seebeck_coefficient_microvolt_per_K": {"300 K": [-401, -226, -78, -19], "600 K": [-14, -246, -140, -38], "900 K": [5, -88, -177, -56]}, "seebeck_coefficient_with_scattering_by_density_of_states_microvolt_per_K": {"300 K": [-343, -180, -42, 5], "600 K": [51, -171, -87, 6], "900 K": [36, -28, -112, 3]}, "seebeck_coefficient_by_axis_microvolt_per_K": {"best conducting": {"300 K": [-411, -224, -76, null], "600 K": [120, -289, -136, -47], "900 K": [105, 12, -176, -69]}, "second": {"300 K": [-387, -229, -82, null], "600 K": [-239, -198, -147, -27], "900 K": [-176, -226, -181, -40]}, "third": {"300 K": [-396, -224, -70, -22], "600 K": [19, -223, -128, -45], "900 K": [35, -43, -164, -72]}}, "conductivity_over_relaxation_time_1e18_per_ohm_m_s": {"300 K": [0.062, 0.6, 5.5, 34], "600 K": [0.35, 0.64, 5.2, 33], "900 K": [1.3, 1.3, 4.8, 30]}, "conductivity_over_relaxation_time_by_axis_1e18_per_ohm_m_s": {"best conducting": {"300 K": [0.1, 0.98, 8.8, 47], "600 K": [0.58, 0.97, 8.1, 45], "900 K": [2.2, 2.0, 7.4, 43]}, "second": {"300 K": [0.067, 0.64, 6.1, 47], "600 K": [0.36, 0.77, 5.9, 45], "900 K": [1.3, 1.6, 5.8, 41]}, "third": {"300 K": [0.019, 0.18, 1.6, 8.2], "600 K": [0.11, 0.19, 1.4, 8.0], "900 K": [0.4, 0.41, 1.3, 7.7]}}, "undoped_seebeck_coefficient_microvolt_per_K": {"300 K": 115, "600 K": 44, "900 K": 16}, "undoped_seebeck_coefficient_with_scattering_by_density_of_states_microvolt_per_K": {"300 K": 225, "600 K": 92, "900 K": 43}, "undoped_seebeck_coefficient_by_axis_microvolt_per_K": {"best conducting": {"300 K": 299, "600 K": 168, "900 K": 114}, "second": {"300 K": -263, "600 K": -196, "900 K": -168}, "third": {"300 K": 122, "600 K": 64, "900 K": 42}}, "undoped_conductivity_over_relaxation_time_1e18_per_ohm_m_s": {"300 K": 0.015, "600 K": 0.36, "900 K": 1.3}, "undoped_conductivity_over_relaxation_time_by_axis_1e18_per_ohm_m_s": {"best conducting": {"300 K": 0.026, "600 K": 0.62, "900 K": 2.2}, "second": {"300 K": 0.013, "600 K": 0.33, "900 K": 1.2}, "third": {"300 K": 0.0048, "600 K": 0.12, "900 K": 0.4}}, "undoped_carriers_of_each_sign_per_cm3": {"300 K": 9.2e+16, "600 K": 2.7e+18, "900 K": 1.2e+19}, "fermi_level_above_the_conduction_band_bottom_eV": {"300 K": [-0.06, 0.01, 0.13, 0.47], "600 K": [-0.12, -0.05, 0.11, 0.46], "900 K": [-0.12, -0.09, 0.07, 0.44]}, "conductivity_mass_in_electron_masses": {"300 K": [0.46, 0.47, 0.51, 0.83], "600 K": [0.5, 0.51, 0.55, 0.86], "900 K": [0.56, 0.56, 0.59, 0.92]}, "seebeck_mass_in_electron_masses": {"300 K": [0.55, 0.56, 0.58, 0.64], "600 K": [0.57, 0.58, 0.6, 0.63], "900 K": [0.6, 0.6, 0.61, 0.64]}, "highest_power_factor_over_relaxation_time_1e10_W_per_m_K2_s": {"300 K": 3.7, "600 K": 10, "900 K": 17}, "doping_at_that_power_factor_per_cm3": {"300 K": 4e+19, "600 K": 1e+20, "900 K": 2e+20}, "seebeck_coefficient_at_that_power_factor_microvolt_per_K": {"300 K": -129, "600 K": -135, "900 K": -135}, "gap_of_these_bands_eV": 0.23}, "ground_state": {"method": "r²SCAN+rVV10", "program": "dft", "energy_above_hull_meV_per_atom": 26, "magnetic_order": "none"}, "notes_on_the_results": {"notes": ["The undoped crystal's own electrons and holes change the coefficient by 10 μV/K or more up to 10¹⁸ per cm³ at 300 K, up to 10¹⁹ at 600 K and up to 10¹⁹ at 900 K, and the second set's often at heavier doping and lower temperature too. Those values, of which some even have their sign reversed, hang on the gap, and on giving electrons and holes the same relaxation time. r²SCAN usually makes a gap too narrow. HSE06 gives these bands a gap of 0.57 eV.", "The bands have a gap of 0.23 eV, against a gap of 0.33 eV without spin–orbit coupling.", "Within 0.3 eV of their bottom, the conduction bands have minima at the zone-boundary point k = (0, 0, 0.5) (one valley) and at Γ (one valley, 0.21 eV higher). Here k is in the reciprocal axes of the conventional cell. Valleys with a barrier of under 15 meV between them count as one. Where two bands cross, the interpolation can make the crossing look like a valley.", "The sums count the calculated bands' states within 1.2 eV of the band edges, with BoltzTraP2's limit on the Fermi function's argument (fd._FD_XMAX) set to 60. For the second set, our script finds the mean squared velocity at each energy in bins of 0.005 meV, on up to eight randomly shifted k-meshes.", "BoltzTraP2 interpolated the bands from 441 k-points that symmetry leaves distinct, and misses further points near the edges by about 1 meV. The crystal's lattice planes lie up to 9.8 Å apart, so each k-point near a band edge was put on a line of 12 across the zone, at right angles to those planes. As a check, the sums were repeated with lines of half as many, and with a Fourier series that is smoother from one line to the next, and on a coarser mesh of the interpolated bands, each time with other random shifts. That changes the given tables of Seebeck coefficients and conductivities by 3% or less, with a coefficient's size taken as at least 86 μV/K and at most 500. Any that it changes by over 5%, or doesn't give, is null, as is an axis's coefficient wherever its conductivity is. So is any mass or power factor that rests on one, or itself changes by over 10%, or whose best doping isn't settled."]}, "run_times": {"this_property": ["r²SCAN single point, 2 runs (12 atoms): 17 s (30 k-points) and 35 s (120 k-points) on 4 vCPUs (AMD EPYC).", "r²SCAN single point with band energies (12 atoms, 60 k-points, bands at 120 k-points): 22 s on 16 vCPUs (AMD EPYC).", "r²SCAN single point with band energies, 2 runs (12 atoms, 60 k-points): 21 s (bands at 10 k-points) and 27 s (bands at 21 k-points) on 4 vCPUs (AMD EPYC).", "r²SCAN+SOC single point with band energies, 4 runs (12 atoms, 60 k-points): from 20 s (bands at 5 k-points) to 97 s (bands at 91 k-points) on 16 vCPUs, summing to 3.6 min.", "r²SCAN+SOC single point with band energies, 2 runs (12 atoms, 60 k-points, bands at 120 k-points): 60 s to 2.9 min each on 16 vCPUs (Intel Xeon).", "BoltzTraP2, band interpolation and Boltzmann transport, 4 runs (12 atoms, 8 bands): from 16 s to 38 s (both of those: 441 irreducible k-points) on 4 vCPUs (Intel Xeon), summing to 1.9 min.", "BoltzTraP2, band interpolation and search for valleys (12 atoms, 8 bands, 207 irreducible k-points): 7 s on 4 vCPUs (AMD EPYC).", "Together these used 2.3 vCPU-hours."]}}